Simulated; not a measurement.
{"film": "amorphous MgAl₂O₄", "guest": "Sb", "charge": "+2", "method": "Plane-wave PAW DFT in our DFT code, at Γ, in fixed periodic cells with one added atom of the guest. Many starts were proposed by a learned potential, and r²SCAN found every structure here, with a cutoff of 330 eV, coarse grids and a held total spin. Energies are single points at those structures, with a free spin and the program's search for lower electronic states, in r²SCAN, r²SCAN+rVV10 and PBEsol at 570 eV, and in HSE06 and DD-PBE0 at 510 eV. (The cutoffs are smooth, and the program's warnings quote their upper ends, 10% higher.) Another method may prefer another site, spin or path than r²SCAN's. DD-PBE0 is PBE0 with 1/ε∞ of exact exchange, here 0.36. A full shell with a wide gap was tested for a magnetic state only in r²SCAN. There is no spin–orbit coupling, and no thermal or zero-point term. A cell's highest filled and lowest empty Kohn–Sham levels are given where they lie at the guest, shifted for its images, which can put them outside the gap.", "cells": "The film is modelled by 6 periodic cells, with no surface, which were chosen from 8 for a low energy and a wide gap. First the learned potential PET-MAD-S 1.6 quenched them from the melt at a median rate of about 60 K/ps, with springs to keep hot anions from pairing. r²SCAN, in an earlier build of our DFT code, then aged each by keeping whichever of over 100 local disturbances lowered it, and r²SCAN+rVV10 relaxed it to zero stress. This record uses 2 of them.", "check_against_measurements": "This film and charge haven't been checked. In the method's main check, which it missed, singly charged ions' barriers in SiO₂ and As₂Se₃ were about a quarter too low. Six looser comparisons were from 56% too low to 31% too high, and four disputed or doubtful measurements were missed by factors of 2 to 9.", "known_errors": "Cells' barriers scatter by a median 21% of their mean. A missed chain leaves a barrier too high, and a missed site too low. Searched twice as hard from another seed, 11 barriers under 2.8 eV moved by a mean of 7% (37% at worst). Higher ones are usually too high: 11 moved by a mean of 12% (39% at worst), mostly downwards. The RPA, at r²SCAN's structures, differed from 113 full shells' barriers by a mean of 4%, and VASP's r²SCAN from 14 barriers by 1%. In cells four times as large, 9 barriers at charge +1 moved by a mean of 1.4%, and 3 other saddles weren't found again. Real films have rarer and deeper traps, and other defects, than a few small cells do.", "film_alone": {"atoms_in_a_cell": {"Al": 30, "Mg": 15, "O": 60}, "density_g_per_cm3": 3.11, "r²SCAN_permittivity_at_Γ_as_a_median_of_three_cells": {"static": 8.49, "optical": 2.79}, "gap_at_Γ_eV": {"r²SCAN": 4.29, "r²SCAN+rVV10": 4.22, "PBEsol": 3.54, "HSE06": 5.33, "DD-PBE0": 7.17}}, "definitions": "A cell's barrier is the highest top on the lowest chain of hops found that takes the guest from its lowest site to a site at least 10 Å away, and counts from the lowest site. The search, in r²SCAN, pulled the guest from the low sites in many directions, ran elastic bands between some of them, converged the saddles that mattered, and relaxed to both sides of each. The other methods were run only at the first site and r²SCAN's one or two highest tops, so they can miss their own highest. It's that atom's own barrier, with no field and no other defect. The charge is the whole cell's, and the barrier has no correction for its images. The film's strain energy is that of its atoms as they stand, with the guest taken away, over the untouched film. Its lasting change compares the last site with the first, each emptied and relaxed. Two of the film's atoms count as bonded up to 0.33 Å over their covalent radii's sum, unless both are Si, Ge, B or P and they share two or more N, O or C neighbours. A bond is listed as broken or made only if their distance also changes by over 0.5 Å, and a metal's contacts with metals, Si or Ge aren't listed.", "this_charge's_mean_energy_over_the_stablest_at_mid-gap_eV": {"r²SCAN": 0.0, "HSE06": 0.04}, "mean_barrier_eV": {"r²SCAN": 4.86, "r²SCAN+rVV10": 4.87, "PBEsol": 4.41, "HSE06": 4.77, "DD-PBE0": 4.84}, "methods_spread_percent_of_r²SCAN's": 9, "methods_agree_on_the_cells'_order": false, "rates": {"about": "log₁₀ of the rate a second of such a move, from each method's mean barrier, with an assumed prefactor of 10¹³ a second, no field, and the film and the charge unchanged. An error of 0.2 eV is 1.5 powers of ten at 400 °C.", "100 °C": {"r²SCAN": -52.6, "r²SCAN+rVV10": -52.8, "PBEsol": -46.6, "HSE06": -51.4, "DD-PBE0": -52.4, "r²SCAN's_slowest_and_fastest_cells": [-53.7, -51.5]}, "400 °C": {"r²SCAN": -23.4, "r²SCAN+rVV10": -23.5, "PBEsol": -20.0, "HSE06": -22.7, "DD-PBE0": -23.2, "r²SCAN's_slowest_and_fastest_cells": [-24.0, -22.7]}}, "by_cell": {"cell 1": {"search": "9 paths that a learned potential proposed, 300 pulls and 17 bands met 189 sites and 64 converged saddles, in 17,780 force calls, of which the last 3,850 gained little or nothing.", "barrier_eV": {"r²SCAN": 4.77, "r²SCAN+rVV10": 4.76, "PBEsol": 4.1, "HSE06": 4.74, "DD-PBE0": 4.94}, "r²SCAN": {"lowest_site": {"film's_bonds_changed": {"broken": {"Al–O": 3, "Mg–O": 7}, "made": {"Al–O": 3, "Mg–O": 8}}, "neighbours_Å": "O 2.08, O 2.16, O 2.29", "guest's_Bader_charge_e": 1.32, "cell's_moment_μB": 1.0, "guest's_Hirshfeld_moment_μB": 0.6, "highest_filled_level": {"over_the_film's_valence_edge_eV": 0.9, "share_on_the_guest": 0.54}, "lowest_empty_level": {"over_the_film's_valence_edge_eV": 2.44, "share_on_the_guest": 0.55}, "film's_strain_energy_eV": 4.05, "atoms_within_3.6_Å_of_the_guest_xyz": "O 0.80 -0.24 1.90; O -1.40 -1.11 1.22; O 1.94 1.09 -0.55; O 0.62 2.48 1.29; Al -0.03 -2.17 1.88; O -0.27 2.46 -1.49; Al 1.16 2.72 -0.47; O -1.11 -1.99 -2.29; O 2.95 -1.27 0.40; Al 0.24 0.99 3.12; O -0.10 -3.27 0.50; Mg -1.89 1.69 -2.25; Al 0.53 -1.77 -2.87; O 0.81 -0.08 -3.37; Al -1.07 2.98 1.55; Mg 2.23 1.07 -2.58; Al -3.08 -1.58 0.97; Al 3.57 0.41 -0.03"}, "highest_top": {"distance_from_the_lowest_site_Å": 4.9, "film's_bonds_changed_since_then": {"broken": {"Al–O": 1, "Mg–O": 8}, "made": {"Al–O": 2, "Mg–O": 6}}, "neighbours_Å": "O 2.12, O 2.15, O 2.44, Mg 2.68", "guest's_Bader_charge_e": 1.23, "cell's_moment_μB": 1.0, "guest's_Hirshfeld_moment_μB": 0.51, "highest_filled_level": {"over_the_film's_valence_edge_eV": 1.04, "share_on_the_guest": 0.43}, "lowest_empty_level": {"over_the_film's_valence_edge_eV": 2.35, "share_on_the_guest": 0.45}, "film's_strain_energy_eV": 7.41, "atoms_within_3.6_Å_of_the_guest_xyz": "O -1.80 0.21 1.11; O 0.05 1.88 1.04; O -0.98 -0.78 -2.10; Mg 1.80 -1.42 1.40; O -1.25 -2.41 0.42; O 2.50 0.89 0.74; O 2.22 -1.65 -0.47; Mg -2.23 0.59 -1.69; Al -1.09 1.37 2.34; Al -0.16 2.96 -0.35; O 0.29 -1.38 2.70; O -1.29 2.39 -1.58; Al -1.91 -2.33 -1.36; O -3.16 -0.88 -0.84; Al 0.16 -0.37 -3.38; O 1.50 2.93 -0.87; Al -0.35 -2.80 1.95; Mg 1.04 -3.23 -0.76; Al 2.06 1.77 2.22; O 1.70 -0.94 -2.99"}, "hops": [{"top_eV": 3.6, "top_is": "the highest point of a pull or a band, as no saddle converged", "neighbours_at_the_top_Å": "O 1.97, O 2.01, Mg 3.03", "next_site_eV": 0.14, "neighbours_there_Å": "O 2.12, O 2.16, O 2.31", "guest_moves_Å": 0.2, "film's_largest_move_Å": 1.6, "lesser_sites_passed": 1}, {"top_eV": 4.37, "neighbours_at_the_top_Å": "O 2.25, O 2.25, O 2.33, O 2.48, O 2.50, Mg 2.73", "next_site_eV": 3.6, "neighbours_there_Å": "O 2.11, O 2.16, O 2.23, O 2.63, Mg 2.98", "guest_moves_Å": 4.0, "film's_largest_move_Å": 2.0, "lesser_sites_passed": 1}, {"top_eV": 4.77, "neighbours_at_the_top_Å": "O 2.12, O 2.15, O 2.44, Mg 2.68", "next_site_eV": 1.9, "neighbours_there_Å": "O 2.06, O 2.19, O 2.37, O 2.42, O 2.58", "guest_moves_Å": 2.5, "film's_largest_move_Å": 3.0, "lesser_sites_passed": 4}, {"top_eV": 4.21, "top_is": "the highest point of a pull or a band, as no saddle converged", "neighbours_at_the_top_Å": "O 1.91, O 2.05, Al 2.87, Mg 2.94", "next_site_eV": 1.81, "neighbours_there_Å": "O 2.11, O 2.12, O 2.32, O 2.56, O 2.59, Mg 2.99", "guest_moves_Å": 0.2, "film's_largest_move_Å": 0.9}, {"top_eV": 4.67, "neighbours_at_the_top_Å": "O 2.00, O 2.08, O 2.44, O 2.57, Mg 2.72, Al 2.85", "next_site_eV": 3.91, "neighbours_there_Å": "O 1.98, O 1.98, Al 2.74, Mg 2.78", "guest_moves_Å": 3.5, "film's_largest_move_Å": 1.5, "lesser_sites_passed": 1}, {"top_eV": 4.35, "neighbours_at_the_top_Å": "O 1.94, O 2.07, O 2.27, Mg 2.71, Mg 2.73, Al 2.86", "next_site_eV": 3.55, "neighbours_there_Å": "O 1.99, O 2.11, O 2.56, Mg 2.89", "guest_moves_Å": 2.4, "film's_largest_move_Å": 1.6, "lesser_sites_passed": 2}], "film's_bonds_changed_at_the_end": {"broken": {"Al–O": 11, "Mg–O": 13}, "made": {"Al–O": 10, "Mg–O": 17}}, "lasting_change_in_the_film_eV": -0.19}}, "cell 2": {"search": "9 paths that a learned potential proposed, 191 pulls and 14 bands met 194 sites and 48 converged saddles, in 15,353 force calls, of which the last 5,195 gained little or nothing.", "barrier_eV": {"r²SCAN": 4.94, "r²SCAN+rVV10": 4.97, "PBEsol": 4.71, "HSE06": 4.8, "DD-PBE0": 4.74}, "r²SCAN": {"lowest_site": {"film's_bonds_changed": {"broken": {"Al–O": 7, "Mg–O": 11}, "made": {"Al–O": 10, "Mg–O": 12}}, "neighbours_Å": "O 2.06, O 2.14, O 2.60", "guest's_Bader_charge_e": 1.33, "cell's_moment_μB": 1.0, "guest's_Hirshfeld_moment_μB": 0.59, "highest_filled_level": {"over_the_film's_valence_edge_eV": 1.4, "share_on_the_guest": 0.53}, "lowest_empty_level": {"over_the_film's_valence_edge_eV": 2.91, "share_on_the_guest": 0.53}, "film's_strain_energy_eV": 4.07, "atoms_within_3.6_Å_of_the_guest_xyz": "O 1.07 -0.74 1.61; O -0.73 1.31 1.53; O 0.16 -2.59 0.06; O 2.45 -1.26 -0.64; O 0.38 2.51 -1.27; Al -2.41 0.50 1.89; Al 1.84 -2.33 0.89; O 2.85 1.04 0.70; O -1.52 -0.96 2.62; Mg 0.22 0.19 3.22; Al 3.18 0.33 -0.87; Mg -0.80 -2.71 1.81; Mg 1.99 2.73 -0.01; Al -0.39 -2.99 -1.62; O -0.80 -1.75 -2.86; O -3.37 -0.57 0.82"}, "highest_top": {"distance_from_the_lowest_site_Å": 6.3, "film's_bonds_changed_since_then": {"broken": {"Al–O": 5, "Mg–O": 6}, "made": {"Al–O": 3, "Mg–O": 5}}, "neighbours_Å": "O 2.05, O 2.08, O 2.29, Mg 2.78, Mg 3.03", "guest's_Bader_charge_e": 1.28, "cell's_moment_μB": 1.0, "guest's_Hirshfeld_moment_μB": 0.47, "highest_filled_level": {"over_the_film's_valence_edge_eV": 1.72, "share_on_the_guest": 0.41}, "lowest_empty_level": {"over_the_film's_valence_edge_eV": 3.06, "share_on_the_guest": 0.4}, "film's_strain_energy_eV": 7.02, "atoms_within_3.6_Å_of_the_guest_xyz": "O 1.09 -0.79 1.54; O 0.85 -1.27 -1.40; O 2.12 0.80 -0.37; Mg -2.47 -0.14 -1.26; Al 2.65 -0.50 0.76; O -2.48 1.33 -0.11; O -1.96 -1.96 -0.74; Mg -0.98 -2.69 0.99; O -2.15 -0.25 2.20; O -1.27 -0.29 -2.86; Al 1.97 2.46 0.32; Al -2.45 1.40 1.63; Mg 2.30 0.31 -2.35; O 0.35 2.04 -2.58; Mg -0.76 -2.33 -2.33; Al 1.89 -2.77 -1.17; Al 0.69 -1.15 3.31"}, "hops": [{"top_eV": 4.89, "top_is": "the highest point of a pull or a band, as no saddle converged", "neighbours_at_the_top_Å": "O 2.04, O 2.07, O 2.09, Mg 2.62", "next_site_eV": 3.48, "neighbours_there_Å": "O 1.99, O 2.07, O 2.25, O 2.62, Mg 2.70, Mg 2.77", "guest_moves_Å": 5.0, "film's_largest_move_Å": 1.9}, {"top_eV": 3.74, "neighbours_at_the_top_Å": "O 2.02, O 2.06, O 2.15, O 2.64, Mg 2.71", "next_site_eV": 3.55, "neighbours_there_Å": "O 1.98, O 2.07, O 2.14, Mg 2.76", "guest_moves_Å": 0.3, "film's_largest_move_Å": 1.7}, {"top_eV": 4.94, "neighbours_at_the_top_Å": "O 2.05, O 2.08, O 2.29, Mg 2.78, Mg 3.03", "next_site_eV": 2.28, "neighbours_there_Å": "O 2.03, O 2.10, O 2.54, O 2.59, O 2.63, Al 2.85, Mg 2.94", "guest_moves_Å": 4.5, "film's_largest_move_Å": 1.7, "lesser_sites_passed": 5}, {"top_eV": 4.24, "neighbours_at_the_top_Å": "O 2.04, O 2.12, O 2.17, Mg 2.87, Mg 2.94", "next_site_eV": 2.75, "neighbours_there_Å": "O 2.15, O 2.23, O 2.30, O 2.31", "guest_moves_Å": 3.5, "film's_largest_move_Å": 2.7}], "film's_bonds_changed_at_the_end": {"broken": {"Al–O": 5, "Mg–O": 8}, "made": {"Al–O": 2, "Mg–O": 7}}, "lasting_change_in_the_film_eV": -0.64}}}, "run_times": ["further relaxations at one charge, in r²SCAN at the searches' cutoff, in our DFT code, 2 runs (106 atoms): 88 s each on one H100.", "a stretch of the search for hops, in r²SCAN at the searches' cutoff, in our DFT code, 5 runs (106 atoms): 535 to 1,656 s each on one H100.", "searches for saddles and their ends with a learned potential, and not DFT, 4 runs (106 atoms): 201 to 356 s each on one shared H100.", "saddles from proposed paths, in r²SCAN at the searches' cutoff, in our DFT code, 2 runs (106 atoms): 325 to 331 s each on one H100.", "bands that could complete a lower chain, in r²SCAN at the searches' cutoff, in our DFT code (106 atoms): 92 s on one H100.", "single points in r²SCAN, with the search for lower states, in our DFT code, 8 runs (105 to 106 atoms): 91 to 617 s each on 8 vCPUs (AMD EPYC 9755).", "single points in r²SCAN, then r²SCAN+rVV10, then PBEsol, with the search for lower states, in our DFT code, 6 runs (106 atoms): 147 to 251 s each on 8 vCPUs (AMD EPYC 9755).", "single points in HSE06, then DD-PBE0, with the search for lower states, in our DFT code, 6 runs (106 atoms): 20 to 28 s each on one H100.", "relaxations of the film with the guest taken out, in r²SCAN at the searches' cutoff, in our DFT code, 2 runs (105 atoms): 230 to 579 s each on 4 vCPUs (AMD EPYC 9755)."]}